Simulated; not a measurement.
{"formula": "AgMg(SeO3)2", "space_group": "C2/m", "property": "magnetic ground state among collinear orders", "method": {"name": "r²SCAN", "program": "dft", "known_error": "On insulators without a U in our tests, it told rightly whether a magnet has a net moment or is an antiferromagnet in 124 of 135, missed measured ordered moments by 0.4 μB on average, and gave an order to 9 of 22 that really have none. Its competing phases and elements may have used any of our builds. Put on one zero, their energies agreed within 0.13 meV per atom in nine of ten, but about one magnetic run in fifty ended in another state."}, "notes": ["The moments are spins alone, and a site's is that within a sphere whose radius is about 0.4 of its atom's shortest bond.", "A label such as O2 counts that element's sites, in the structure's order."], "caution": "Some of these results are doubtful; see the notes after them.", "structure": {"cell": {"a": 8.291, "b": 5.443, "c": 6.5, "beta": 94.23}, "sites": [["Ag", "2a", 0, 0, 0], ["Mg", "2c", 0, 0, 0.5], ["Se", "4i", 0.3502, 0, 0.7728], ["O", "4i", 0.2437, 0, 0.5504], ["O", "8j", 0.0161, 0.2568, 0.2512]], "relaxed_in": "r²SCAN", "starting_structure": "a calculated one from the Open Quantum Materials Database"}, "values": {"magnetic_order": "antiferromagnetic", "kind_of_order_is_decided_in_this_method": true, "net_moment_μB_per_formula_unit": 0.0, "site_moments_μB": {"Ag": [0.41, -0.41], "O2": [0.1, -0.1]}, "list_of_orders": [{"order": "the ground state's order (spins opposed in half of the Ag–Ag pairs at 4.94 Å and all at 6.53 Å)", "energy_meV_per_magnetic_atom": -41}, {"order": "spins opposed in half of the Ag–Ag pairs at 4.94 Å and none at 6.53 Å", "energy_meV_per_magnetic_atom": -37}, {"order": "spins opposed in all of the Ag–Ag pairs at 4.94 Å and all at 6.53 Å", "energy_meV_per_magnetic_atom": -5.1}, {"order": "spins opposed in none of the Ag–Ag pairs at 4.94 Å and all at 6.53 Å", "energy_meV_per_magnetic_atom": -4.5}, {"order": "parallel spins", "energy_meV_per_magnetic_atom": 0}]}, "ground_state": {"method": "r²SCAN", "program": "dft", "energy_above_hull_meV_per_atom": 83}, "notes_on_the_results": {"notes": ["By their coarse meshes of k-points, the list's energies can be several meV off.", "Spins are opposed in half of the Ag–Ag pairs at 4.96 Å and in all at 5.44 Å. The spins form alternating (1 1 −1) layers, 3.8 Å apart.", "This is the lowest state found from seven collinear starts. The list's distances and energies, per Ag, are from rougher runs with fewer k-points, on the structure relaxed from parallel spins. With the two compared states relaxed and with the full k-points, this state lies 43 meV per Ag below parallel spins. The list leaves out further states, from −0.3 up.", "Without a U, the gap in r²SCAN of a compound with moments on an open d shell can be several times too narrow."]}}